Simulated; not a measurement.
{"material": "P6/mmm YSi₂(10-10) on R-3m PdCoO₂(01-15)", "family": "joints between two conductors", "design": {"substrate": "PdCoO2", "film": "YSi2 P6/mmm", "fit": 1}, "method": "One abrupt interface between two stoichiometric slabs in vacuum, at 0 K, with the film strained to the substrate. Indices are on the axes of each space group's standard setting. Each crystal was relaxed beforehand in r²SCAN+rVV10 in VASP. The learned potential PET-MAD ranked its faces and endings, and with D3 chose the arrangement, and but for magnetic metals and some other magnets set the film's thinning and inner displacements and each slab's far face, which DFT holds as they are. r²SCAN+rVV10 in our DFT code (PAW, 480 eV, dipole correction) relaxed up to 6 Å on each side of the interface, and the same atoms of each slab alone, for up to three pairs of endings. The values are those of the pair with the highest work of separation less the cost of its two cuts, which is the potential's less what the bare slabs gain in DFT.", "check_against_measurements": {"summary": "The works were compared with published values for 30 pairs. The 6 pairs of solid elements, whose values rest on estimated surface energies, were 0.27 J/m² off (root mean square), but the 24 of a metal on a carbide, nitride or boride, mostly measured as liquid drops and then raised by 28% (the median by which the solid metals' calculated surface energies exceed their liquids' measured surface tensions), were 1.3 J/m² too high on average, and their differences hardly beat predicting none (1.15 against 1.26 J/m²). The work functions of 41 faces, nearly all of elements, were 0.31 eV off, and 0.11 eV too low on average. Works between other compounds, and the distance, are unchecked. About a fifth of the library was added after this comparison: most of its magnets, ordered alloys and semimetals, every crystal of over 24 atoms, and those with Pr, Nd or a noble gas.", "properties": {"work of separation": {"bar": "missed, with an error in a change of 1.18 J/m², against a bar of 0.45 and 1.44 for predicting no change", "least_change_taken_as_resolved": "1.45 J/m²"}, "contact potential": {"bar": "missed, with an error in a change of 0.41 eV, against a bar of 0.30 and 0.82 for predicting no change", "least_change_taken_as_resolved": "0.45 eV"}}}, "warnings": ["Nothing tests how far the two crystals would react in time, or whether this interface could be grown. Other faces, endings or oxygen contents can give very different values."], "caution": "Some of these results are doubtful; see the notes after them.", "substrate": {"formula": "PdCoO2", "space_group": "R-3m", "lattice_lengths_A": [2.817, 2.817, 17.74], "face": "(01-15)", "cells_in_the_ending": 1, "outer_planes_before_relaxing": "Pd, CoO₂ at 1.0 Å, Pd at 2.0 Å, CoO₂ at 3.0 Å", "on_the_relaxed_bare_face": "each element's outermost atom lies at a depth of 0.0 Å for Pd, 0.7 Å for O and 0.9 Å for Co", "bare_work_function_eV": 4.31}, "film": {"formula": "YSi2", "space_group": "P6/mmm", "lattice_lengths_A": [4.067, 4.067, 3.975], "face": "(10-10)", "cells_in_the_ending": 1, "outer_planes_before_relaxing": "Si, Y at 1.2 Å, Si at 2.3 Å", "on_the_relaxed_bare_face": "each element's outermost atom lies at a depth of 0.0 Å for Si and 1.1 Å for Y", "note": "The lattice lengths are the unstrained crystal's, and the bare levels the strained film's.", "bare_work_function_eV": 4.59}, "fit": "5 cells of YSi₂(10-10) on 4 of PdCoO₂(01-15), with [1-213] along [2-1-10], in 80.9 Å² and 156 atoms; the film is strained by +1.5% and −1.5% in the plane and +0.5% along its normal", "values": {"work_of_separation_J_per_m2": 3.29, "shortest_distance_across_A": 1.68, "contact_potential_eV": 0.28}, "standard_errors": {}, "definitions": {"work_of_separation_J_per_m2": "The energy to part the interface into two relaxed slabs, with the film still strained.", "shortest_distance_across_A": "The shortest distance between an atom of the substrate and one of the film.", "contact_potential_eV": "The film's work function less the substrate's, on the bare faces that join."}, "search": ["the learned potential PET-MAD, with D3's dispersion, relaxed 32 placings of 2 pairs of endings, and has a work of separation of 3.33 J/m² for this one", "PdCoO₂ ends, before relaxing and in one cell of its face, in Pd, CoO₂ at 1.0 Å, Pd at 2.0 Å, CoO₂ at 3.0 Å", "YSi₂ ends, before relaxing and in one cell of its face, in Si, Y at 1.2 Å, Si at 2.3 Å"], "other_endings": ["in the same DFT with PdCoO₂ ending in CoO₂, Pd at 1.1 Å, CoO₂ at 2.1 Å, which ranks 0.50 J/m² behind: contact potential −1.17 eV and work of separation 2.79 J/m², with a bare work function of 5.75 eV for PdCoO₂ and Si–O nearest across (its joined cell's furthest atom, of Si, moved 1.36 Å; less sure, for a rearranged joined cell)"], "bonding": "shortest distance across 1.68 Å (Si–O, the film's atom first); contacts within 1.17 times their covalent radii and 0.7 Å of both atoms' shortest: Si–O 3.7 per nm² at 1.68–1.77 Å, Y–O 1.2 per nm² at 2.19 Å, Si–Pd 9.9 per nm² at 2.27–2.52 Å, Si–Co 3.7 per nm² at 2.30–2.53 Å, Y–Pd 3.7 per nm² at 2.92–3.04 Å", "structure": {"cell_A": [[5.634, 0.0, 0.0], [-2.817, 14.353, 0.0], [0.0, 0.0, 38.4]], "symbols": "O Co O Pd O Co O Pd O Co O Pd O Co O Pd O Co O Pd O Co O Pd O Co O Pd O Co O Pd O Co O Pd O Co O Pd O Co O Pd O Co O Pd O Co O Pd O Co O Pd O Co O Pd O Co O Pd O Co O Pd O Co O Pd O Co O Pd O Co O Pd O Co O Pd O Co O Pd O Co O Pd O Co O Pd Si Y Si Si Y Si Si Y Si Si Y Si Si Y Si Si Y Si Si Y Si Si Y Si Si Y Si Si Y Si Si Y Si Si Y Si Si Y Si Si Y Si Si Y Si Si Y Si Si Y Si Si Y Si Si Y Si Si Y Si", "substrate_atoms": 96, "positions_from_the_learned_potential_A": [[1.41, 4.76, 6.57], [-0.0, 5.93, 6.79], [2.82, 14.35, 6.81], [1.41, 3.2, 7.73], [-0.0, 6.18, 8.6], [-0.0, 0.24, 8.67], [1.41, 1.49, 8.8], [-0.0, 4.53, 9.72], [0.0, 0.39, 10.58], [1.41, 1.63, 10.7], [0.0, 2.88, 10.83], [1.41, 5.93, 11.7], [1.41, 1.78, 12.58], [-0.0, 3.03, 12.72], [1.4, 4.29, 12.84], [1.4, 0.13, 13.69], [-0.0, 3.18, 14.61], [1.41, 4.46, 14.73], [-0.0, 5.7, 14.87], [-0.03, 1.48, 15.73], [1.42, 4.6, 16.61], [0.03, 5.82, 16.82], [1.43, 7.09, 16.96], [1.2, 2.8, 17.8], [-0.0, 11.94, 6.57], [-1.41, 13.11, 6.79], [4.22, 7.17, 6.81], [-0.0, 10.38, 7.73], [-1.41, 13.35, 8.6], [-1.41, 7.42, 8.67], [-0.0, 8.67, 8.8], [-1.41, 11.71, 9.72], [-1.41, 7.57, 10.58], [-0.0, 8.81, 10.7], [-1.41, 10.06, 10.83], [-0.0, 13.1, 11.7], [0.0, 8.95, 12.58], [-1.41, 10.2, 12.71], [0.0, 11.45, 12.83], [0.0, 7.32, 13.72], [-1.4, 10.35, 14.59], [0.01, 11.61, 14.72], [-1.41, 12.85, 14.84], [-1.38, 8.71, 15.75], [-0.0, 11.75, 16.59], [-1.42, 12.97, 16.73], [-0.01, 14.21, 16.88], [0.12, 10.0, 17.88], [4.22, 4.76, 6.57], [2.82, 5.93, 6.79], [-0.0, 14.35, 6.81], [4.22, 3.2, 7.73], [2.82, 6.18, 8.6], [2.82, 0.24, 8.67], [4.23, 1.49, 8.8], [2.82, 4.53, 9.72], [2.82, 0.39, 10.58], [4.22, 1.63, 10.7], [2.82, 2.88, 10.83], [4.23, 5.93, 11.7], [4.22, 1.79, 12.58], [2.82, 3.04, 12.71], [4.23, 4.29, 12.85], [4.23, 0.13, 13.69], [2.81, 3.21, 14.58], [4.23, 4.45, 14.74], [2.83, 5.7, 14.86], [2.78, 1.52, 15.6], [4.24, 4.61, 16.65], [2.84, 5.82, 16.83], [-1.38, 7.1, 17.11], [4.0, 2.77, 17.7], [2.82, 11.94, 6.57], [1.41, 13.11, 6.79], [1.41, 7.17, 6.81], [2.82, 10.38, 7.73], [1.41, 13.35, 8.6], [1.41, 7.42, 8.67], [2.82, 8.67, 8.8], [1.41, 11.71, 9.72], [1.41, 7.57, 10.58], [2.82, 8.81, 10.7], [1.41, 10.06, 10.83], [2.82, 13.1, 11.7], [2.82, 8.96, 12.58], [1.41, 10.2, 12.71], [2.82, 11.45, 12.83], [2.83, 7.32, 13.72], [1.41, 10.35, 14.6], [2.81, 11.6, 14.71], [1.41, 12.86, 14.84], [1.44, 8.72, 15.75], [2.82, 11.75, 16.57], [1.42, 12.94, 16.8], [2.82, 14.21, 16.98], [2.99, 10.01, 17.84], [3.21, 4.38, 31.83], [0.4, 4.38, 30.74], [0.4, 7.25, 29.56], [1.8, 5.81, 28.34], [-1.02, 5.81, 27.14], [1.8, 5.81, 26.03], [3.21, 4.37, 24.84], [0.45, 4.38, 23.7], [0.4, 7.27, 22.49], [1.81, 5.8, 21.27], [-1.05, 5.92, 20.23], [1.5, 6.49, 18.6], [3.21, 10.12, 31.83], [0.4, 10.12, 30.74], [0.4, 12.99, 29.56], [1.8, 11.55, 28.34], [-1.02, 11.55, 27.14], [1.8, 11.55, 26.03], [3.21, 10.11, 24.84], [0.34, 10.15, 23.7], [0.27, 13.17, 22.45], [1.75, 11.67, 21.36], [-1.14, 11.41, 20.25], [1.65, 11.65, 19.0], [0.39, 7.25, 31.83], [3.21, 7.25, 30.74], [3.22, 10.12, 29.56], [-1.01, 8.68, 28.34], [1.8, 8.68, 27.14], [-1.02, 8.68, 26.03], [0.39, 7.24, 24.84], [3.2, 7.26, 23.7], [3.13, 10.1, 22.51], [-1.09, 8.66, 21.28], [1.7, 8.79, 20.26], [-1.31, 8.22, 18.47], [0.39, 1.51, 31.83], [3.21, 1.51, 30.74], [3.22, 4.38, 29.56], [4.62, 2.94, 28.34], [1.8, 2.94, 27.14], [4.62, 2.94, 26.03], [0.39, 1.5, 24.84], [3.25, 1.53, 23.81], [3.35, 4.46, 22.54], [-0.43, 2.26, 21.65], [2.36, 2.84, 20.46], [-0.39, 3.23, 19.56], [0.39, 12.99, 31.83], [-2.42, 12.99, 30.74], [0.4, 1.51, 29.56], [1.8, 0.07, 28.34], [4.62, 0.07, 27.14], [1.8, 0.07, 26.03], [0.39, 12.99, 24.84], [-2.47, 12.95, 23.76], [1.3, 0.54, 21.86], [-0.25, 14.09, 20.0], [5.4, 0.27, 19.13], [2.6, 1.03, 18.09]], "relaxed_positions_A": [[1.41, 4.76, 6.57], [-0.0, 5.93, 6.79], [2.82, 14.35, 6.81], [1.41, 3.2, 7.73], [-0.0, 6.18, 8.6], [-0.0, 0.24, 8.67], [1.41, 1.49, 8.8], [-0.0, 4.53, 9.72], [0.0, 0.39, 10.58], [1.41, 1.63, 10.7], [0.0, 2.88, 10.83], [1.41, 5.93, 11.7], [1.41, 1.78, 12.59], [0.0, 3.04, 12.72], [1.41, 4.29, 12.84], [1.4, 0.13, 13.69], [0.0, 3.18, 14.62], [1.41, 4.47, 14.74], [0.0, 5.71, 14.88], [-0.03, 1.46, 15.69], [1.43, 4.57, 16.61], [0.05, 5.8, 16.87], [1.45, 7.07, 17.03], [1.2, 2.73, 17.76], [-0.0, 11.94, 6.57], [-1.41, 13.11, 6.79], [4.22, 7.17, 6.81], [-0.0, 10.38, 7.73], [-1.41, 13.35, 8.6], [-1.41, 7.42, 8.67], [-0.0, 8.67, 8.8], [-1.41, 11.71, 9.72], [-1.41, 7.57, 10.58], [-0.0, 8.81, 10.7], [-1.41, 10.06, 10.83], [0.0, 13.1, 11.7], [0.0, 8.95, 12.59], [-1.4, 10.2, 12.71], [0.0, 11.45, 12.82], [0.01, 7.32, 13.73], [-1.4, 10.34, 14.6], [0.01, 11.6, 14.71], [-1.41, 12.85, 14.83], [-1.37, 8.69, 15.76], [0.0, 11.72, 16.57], [-1.42, 12.94, 16.73], [-0.01, 14.2, 16.85], [0.08, 10.0, 17.86], [4.22, 4.76, 6.57], [2.82, 5.93, 6.79], [-0.0, 14.35, 6.81], [4.22, 3.2, 7.73], [2.82, 6.18, 8.6], [2.82, 0.24, 8.67], [4.23, 1.49, 8.8], [2.82, 4.53, 9.72], [2.82, 0.39, 10.58], [4.22, 1.63, 10.7], [2.82, 2.88, 10.83], [4.23, 5.93, 11.7], [4.23, 1.79, 12.59], [2.82, 3.05, 12.71], [4.23, 4.3, 12.85], [4.23, 0.12, 13.69], [2.82, 3.21, 14.59], [4.24, 4.46, 14.76], [2.84, 5.71, 14.88], [2.79, 1.5, 15.58], [4.26, 4.58, 16.66], [2.85, 5.79, 16.87], [-1.36, 7.12, 17.12], [3.98, 2.73, 17.68], [2.82, 11.94, 6.57], [1.41, 13.11, 6.79], [1.41, 7.17, 6.81], [2.82, 10.38, 7.73], [1.41, 13.35, 8.6], [1.41, 7.42, 8.67], [2.82, 8.67, 8.8], [1.41, 11.71, 9.72], [1.41, 7.57, 10.58], [2.82, 8.81, 10.7], [1.41, 10.06, 10.83], [2.82, 13.1, 11.7], [2.82, 8.95, 12.59], [1.41, 10.2, 12.71], [2.82, 11.45, 12.82], [2.83, 7.32, 13.73], [1.42, 10.33, 14.6], [2.82, 11.6, 14.7], [1.41, 12.86, 14.83], [1.44, 8.69, 15.78], [2.83, 11.71, 16.56], [1.43, 12.91, 16.8], [2.82, 14.18, 16.94], [2.97, 9.99, 17.84], [3.18, 4.33, 31.83], [0.36, 4.33, 30.74], [0.37, 7.2, 29.55], [1.77, 5.76, 28.34], [-1.05, 5.76, 27.13], [1.77, 5.76, 26.02], [3.18, 4.33, 24.83], [0.41, 4.35, 23.72], [0.35, 7.22, 22.5], [1.76, 5.77, 21.24], [-1.09, 5.88, 20.21], [1.53, 6.38, 18.66], [3.18, 10.08, 31.83], [0.36, 10.07, 30.74], [0.37, 12.94, 29.55], [1.77, 11.5, 28.34], [-1.05, 11.5, 27.13], [1.77, 11.5, 26.02], [3.18, 10.07, 24.83], [0.32, 10.09, 23.73], [0.23, 13.13, 22.46], [1.74, 11.67, 21.37], [-1.16, 11.34, 20.29], [1.6, 11.66, 18.99], [0.36, 7.21, 31.83], [3.18, 7.2, 30.74], [3.19, 10.07, 29.55], [-1.05, 8.63, 28.34], [1.77, 8.63, 27.13], [-1.05, 8.63, 26.02], [0.36, 7.2, 24.83], [3.16, 7.22, 23.72], [3.07, 10.08, 22.51], [-1.12, 8.63, 21.31], [1.65, 8.79, 20.25], [-1.3, 8.21, 18.5], [0.36, 1.46, 31.83], [3.18, 1.46, 30.74], [3.19, 4.33, 29.55], [4.59, 2.89, 28.34], [1.77, 2.89, 27.13], [4.59, 2.89, 26.02], [0.36, 1.46, 24.83], [3.22, 1.5, 23.81], [3.28, 4.42, 22.54], [-0.41, 2.17, 21.63], [2.4, 2.8, 20.42], [-0.37, 3.19, 19.54], [0.36, 12.95, 31.83], [-2.45, 12.94, 30.74], [0.37, 1.46, 29.55], [1.77, 0.02, 28.34], [4.59, 0.02, 27.13], [1.77, 0.02, 26.02], [0.36, 12.94, 24.83], [-2.51, 12.91, 23.77], [1.3, 0.51, 21.8], [-0.26, 13.99, 19.97], [5.41, 0.22, 19.09], [2.61, 0.97, 18.08]], "largest_force_eV_per_A": 0.034}, "notes_on_the_results": {"warnings": ["The joined cell has rearranged, moving an atom of Si in YSi₂ by 1.6 Å, and another search could end elsewhere."]}, "run_times": ["structure search with the learned potential PET-MAD and D3 (156 atoms): 273 s on 16 vCPUs (AMD EPYC).", "r²SCAN+rVV10 relaxation of a slab in our DFT code, 5 runs (60 to 156 atoms): 59 to 587 s each on 16 vCPUs (AMD EPYC, Intel Xeon).", "r²SCAN+rVV10 single point of a slab in our DFT code, 5 runs (60 to 156 atoms): 32 to 544 s each on 16 vCPUs (AMD EPYC, Intel Xeon)."]}